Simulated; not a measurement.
{"formula": "C15H10Br2ClHgN3O", "space_group": "P-1", "property": "orbital make-up of the electronic states", "method": {"name": "r²SCAN+rVV10, with Löwdin's projections of the states", "program": "our DFT code", "known_error": "In our tests on 61 crystals, our DFT code and VASP agreed within 0.05 eV on a centre and 1 point on a share nine times in ten, but another choice of orbitals often changes a share by 10 to 60% of itself, and typically moves a centre by 0.1 eV, or by 0.3 for an early metal's d and 0.7 for a metal's p."}, "notes": ["Our DFT code projects the states on free atoms' orbitals, made orthogonal by Löwdin's method, and our own script averages over energy, so counts and shares are approximate.", "A shell's centre is the mean energy of the middle 80% of its filled states, over all its element's atoms, and its marks are the means around their 10% and 90% points. Its count includes its share of the bonds, so a formally empty shell has one too.", "What a shell has below the lowest energy that is counted, as in the 2s bands of N, O and F, is left out, so its count can be short.", "Energies are from the valence-band top, and states are counted down to −12 eV, or −17 for Hg 5d. A shell may have gaps between its marks, so its centre is a mean and needn't be a level. Weight in a distant band can pull a mark far out, and the centre too.", "The shares of the highest filled and the lowest empty state are means over any states that are degenerate with them. Those within 0.3 eV can differ, since a flatter band nearby can outweigh that state.", "The rest of the states lies in shells that aren't named, such as most elements' outer s, or in no orbital, as between the atoms. Most metals' empty p shells aren't projected on, so their neighbours' counts and shares take in part of that weight.", "These states are calculated without spin–orbit coupling, which would split Br 4p and Hg 5d.", "The remaining notes are on the crystal's structure and ground state.", "In a crystal of molecules, the gap in r²SCAN+rVV10 was typically 35 to 45% narrower than by G₀W₀ in our tests."], "structure": {"cell": {"a": 7.546, "b": 9.753, "c": 11.426, "alpha": 76.67, "beta": 81.65, "gamma": 74.1}, "sites": [["Hg", "2i", 0.0519, 0.4353, 0.1878], ["C", "2i", 0.0232, 0.7717, 0.2375], ["C", "2i", 0.0344, 0.1061, 0.7098], ["C", "2i", 0.1241, 0.3557, 0.6032], ["C", "2i", 0.1783, 0.2341, 0.5506], ["C", "2i", 0.2874, 0.2393, 0.4301], ["C", "2i", 0.3424, 0.0348, 0.9024], ["C", "2i", 0.3644, 0.8947, 0.8899], ["C", "2i", 0.3915, 0.8155, 0.3757], ["C", "2i", 0.4117, 0.6757, 0.3611], ["C", "2i", 0.4158, 0.275, 0.8311], ["C", "2i", 0.429, 0.1326, 0.8173], ["C", "2i", 0.4479, 0.0631, 0.2985], ["C", "2i", 0.4674, 0.9164, 0.2872], ["C", "2i", 0.4714, 0.8444, 0.7901], ["C", "2i", 0.4944, 0.3692, 0.7443], ["O", "2i", 0.311, 0.3543, 0.3665], ["N", "2i", 0.0245, 0.351, 0.7098], ["N", "2i", 0.1358, 0.1087, 0.6049], ["N", "2i", 0.3493, 0.1056, 0.4025], ["H", "2i", 0.0015, 0.9951, 0.2468], ["H", "2i", 0.1068, 0.773, 0.1518], ["H", "2i", 0.1631, 0.456, 0.5608], ["H", "2i", 0.2973, 0.8219, 0.9562], ["H", "2i", 0.3008, 0.0298, 0.466], ["H", "2i", 0.3132, 0.8458, 0.4573], ["H", "2i", 0.3424, 0.3096, 0.9122], ["H", "2i", 0.3522, 0.6006, 0.4304], ["H", "2i", 0.4838, 0.4781, 0.7564], ["H", "2i", 0.4858, 0.7341, 0.781], ["Br", "2i", 0.1232, 0.7251, 0.6745], ["Br", "2i", 0.243, 0.5448, 0.0178], ["Cl", "2i", 0.1992, 0.095, 0.0239]], "relaxed_in": "r²SCAN+rVV10", "starting_structure": "a measured one from the Crystallography Open Database"}, "values": {"filled_shells": {"Hg 5d": {"electrons_per_atom": 9.9, "centre_eV": -6.33, "lower_mark_eV": -7.0, "upper_mark_eV": -5.0}, "C 2p": {"electrons_per_atom": 2.6, "centre_eV": -5.32, "lower_mark_eV": -9.6, "upper_mark_eV": -1.4}, "O 2p": {"electrons_per_atom": 4.6, "centre_eV": -3.74, "lower_mark_eV": -7.1, "upper_mark_eV": -1.2}, "N 2p": {"electrons_per_atom": 3.4, "centre_eV": -5.2, "lower_mark_eV": -9.8, "upper_mark_eV": -1.5}, "H 1s": {"electrons_per_atom": 0.7, "centre_eV": -6.34, "lower_mark_eV": -9.9, "upper_mark_eV": -3.4}, "Br 4p": {"electrons_per_atom": 5.5, "centre_eV": -2.03, "lower_mark_eV": -4.3, "upper_mark_eV": -1.2}, "Cl 3p": {"electrons_per_atom": 5.1, "centre_eV": -3.54, "lower_mark_eV": -6.9, "upper_mark_eV": -1.9}}, "shares_within_0.3_eV_of_the_valence_band_top_percent": {"C 2p": 74, "N 2p": 9, "Cl 3p": 9, "O 2p": 5, "Br 4p": 2, "the rest": 1}, "shares_within_0.3_eV_of_the_conduction_band_bottom_percent": {"C 2p": 49, "N 2p": 37, "O 2p": 7, "Br 4p": 2, "the rest": 6}, "shares_of_the_highest_filled_state_percent": {"C 2p": 74, "N 2p": 11, "Cl 3p": 7, "O 2p": 4, "Br 4p": 4, "the rest": 1}, "shares_of_the_lowest_empty_state_percent": {"C 2p": 45, "N 2p": 42, "O 2p": 6, "Br 4p": 1, "the rest": 5}}, "ground_state": {"method": "r²SCAN+rVV10", "program": "our DFT code", "energy_above_hull_meV_per_atom": 269, "magnetic_order": "none"}, "notes_on_the_results": {"notes": ["The remaining notes are on the crystal's structure and ground state.", "Its volume ends 6% smaller than in the measured structure from which it began. The calculation leaves out thermal and zero-point expansion."]}, "run_times": {"this_property": ["Our DFT code, r²SCAN+rVV10 single point with density of states (66 atoms, 36 k-points, 240-point k-mesh for the density of states): 5.4 min on 16 vCPUs (Intel Xeon)."]}}